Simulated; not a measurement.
{"formula": "Ni3Pd2Pt6", "space_group": "P-1", "property": "electric field gradients and quadrupole couplings", "method": {"name": "r²SCAN", "program": "our DFT code", "known_error": "These runs use our DFT code's usual PAW data, as the ground state did."}, "notes": ["The gradients are for atoms at rest. Vzz is the tensor's principal value of largest size. A coupling is the size of eQVzz/h, for the isotope's tabulated quadrupole moment Q (Stone, IAEA, INDC(NDS)-0833, 2021). A site's number counts its element's sites in the structure's order.", "Spin–orbit coupling is left out, which can move the gradients at and beside Pt. In our tests it moved some heavy elements' by next to nothing, and Bi's in Bi₂Se₃ by over half.", "The gradients are those of the magnetic state, whose order, uneven filling of the orbitals or slight distortion can give a site a gradient or an asymmetry that the structure's symmetry forbids. Where it makes a site's atoms differ, the largest is given. An NQR line leaves out the hyperfine field of that order, which would split it.", "The remaining notes are on the crystal's structure and ground state.", "r²SCAN can give a metal moments that are too large, or that the real one lacks, and can choose the wrong order."], "caution": "Some of these results are doubtful; see the notes after them.", "structure": {"cell": {"a": 4.69, "b": 6.063, "c": 6.113, "alpha": 107.61, "beta": 104.94, "gamma": 96.72}, "sites": [["Ni", "1a", 0, 0, 0], ["Ni", "2i", 0.3614, 0.2757, 0.4536], ["Pd", "2i", 0.4653, 0.0838, 0.8142], ["Pt", "2i", 0.0904, 0.8209, 0.3675], ["Pt", "2i", 0.1817, 0.6398, 0.7253], ["Pt", "2i", 0.2734, 0.4503, 0.0952]], "relaxed_in": "r²SCAN", "starting_structure": "a calculated one from the Alexandria database"}, "values": {"sites": {"Ni1": {"Vzz_1e21_V_per_m2": 2.38, "asymmetry": 0.5, "isotope": "61Ni", "quadrupole_coupling_size_MHz": 9.32, "highest_NQR_line_MHz": 4.85}, "Ni2": {"Vzz_1e21_V_per_m2": -1.58, "asymmetry": 0.95, "isotope": "61Ni", "quadrupole_coupling_size_MHz": 6.18, "highest_NQR_line_MHz": 3.52}, "Pd": {"Vzz_1e21_V_per_m2": 1.49, "asymmetry": 0.47, "isotope": "105Pd", "quadrupole_coupling_size_MHz": 23.8, "highest_NQR_line_MHz": 6.85}, "Pt1": {"Vzz_1e21_V_per_m2": -2.11, "asymmetry": 0.89, "Vzz_axis": "at 27° to its shortest bond (to Pt)"}, "Pt2": {"Vzz_1e21_V_per_m2": -3.49, "asymmetry": 0.71, "Vzz_axis": "at 46° to its shortest bond (to Ni)"}, "Pt3": {"Vzz_1e21_V_per_m2": 1.31, "asymmetry": 0.49, "Vzz_axis": "at 70° to its shortest bond (to Ni)"}}}, "ground_state": {"method": "r²SCAN", "program": "our DFT code", "energy_above_hull_meV_per_atom": 64, "magnetic_order": "ferromagnetic"}, "notes_on_the_results": {"notes": ["At Pt3, a coarser mesh of k-points changes the gradient by 5%.", "By Löwdin's projections in our DFT code, Pt1's d orbitals hold 9.01 electrons, and dxy + dx²−y² − (dxz + dyz)/2 − dz² is +0.05, with z along the axis of Vzz; Pt2's d orbitals hold 8.99 electrons, and dxy + dx²−y² − (dxz + dyz)/2 − dz² is +0.01, with z along the axis of Vzz; Pt3's d orbitals hold 9.00 electrons, and dxy + dx²−y² − (dxz + dyz)/2 − dz² is −0.02, with z along the axis of Vzz. These counts move charge from anions to cations, so they compare only between sites with like neighbours, and to about 0.03 electron. A positive imbalance makes Vzz more positive, but uneven p orbitals, which aren't counted, often outweigh it.", "The gradient at Pd, Pt1, Pt2 and Pt3 is what is left of large parts that cancel. In our repeats of gradients over 0.3 × 10²¹ V/m² that passed our other checks, our DFT code's and VASP's sizes differed by over a quarter at 3 of 36 sites of Pd.", "The gradient at Ni1 and Ni2 is less sure than the known error says. In our repeats of gradients over 0.3 × 10²¹ V/m² that passed our other checks, our DFT code's and VASP's sizes differed by over a quarter at 17 of 48 sites of Ni, against 4% of the sites of most other elements.", "At Ni1, Ni2 and Pd, a coarser mesh of k-points may change the gradient by up to a quarter, or by 0.04 × 10²¹ V/m² where it is small.", "We haven't compared a gradient at Pt1, Pt2 and Pt3 with measurement, so the known error doesn't cover it.", "Where the asymmetry is near 1, Vzz's sign and axis say little."]}, "run_times": {"this_property": ["Our DFT code, r²SCAN single point with electric field gradients (11 atoms, 1,296 k-points, spin-polarised): 5.7 min on 16 vCPUs (Intel Xeon).", "Our DFT code, r²SCAN single point with electric field gradients on a coarser k-mesh as a check (11 atoms, 616 k-points, spin-polarised): 4.7 min on 16 vCPUs (Intel Xeon).", "Our DFT code, r²SCAN single point (11 atoms, 616 k-points, spin-polarised): 3.7 min on 16 vCPUs (AMD EPYC).", "Together these used 3.7 vCPU-hours."]}}